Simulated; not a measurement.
{"property": "core-level binding energies and their shifts (XPS)", "surface": "bare β-Si₃N₄(0001)", "species": "W(CO)6 (hexacarbonyltungsten), adsorbed whole. 3 of its O are each bonded to 1 Si of the surface; 3 of its C are each bonded to 1 N of the surface.", "structure_from": "r²SCAN+rVV10 in our DFT code relaxed it, after a search with a learned potential. It's the lowest structure found in which the adsorbate stays whole, and its reactions, which may lead lower, weren't searched for. In that functional it lies at -5.43 eV from the clean slab and the free adsorbate.", "series": ["Core levels after adsorption of compounds of W on bare β-Si₃N₄(0001), changing the ligands", "Core levels after adsorption of W(CO)6 on β-Si₃N₄(0001), changing how the surface is ended"], "slab": "The slab was cut from the bulk crystal, with five atomic planes. Its lowest layers are held at the bulk's places, and their cut bonds are capped with H. Its top was annealed with the learned potential PET-MAD-S 1.6, and r²SCAN+rVV10 then chose among several forms. Here its cell has 45 Si, 60 N, 18 H, W, 6 C and 6 O in all, on 1.50 nm², which makes 0.67 of the added species per nm². This is the cleaved face, whose threefold Si and twofold N atoms have states in the gap. The crystal's own narrow channels run straight through the slab, to its held back. The clean face is metastable, as a rearranged form of a slab of 123 atoms lies about 1.5 eV lower in r²SCAN+rVV10.", "definition": "A binding energy is the energy that takes one electron out of that atom's core shell, with the other electrons relaxed and the nuclei held, as in the main line of an X-ray photoelectron spectrum (XPS). It counts from the clean face's vacuum level, with the substrate's own lines held where they are on the clean face, as spectra are aligned in practice. A measured spectrum counts from the sample's Fermi level, and so lies several eV lower, so it's the distances between the lines here, the substrate's included, that compare with one. A shift is this line less the other, so that a positive one is a higher binding energy. Its initial-state part is the change in the depth of the shell's Kohn–Sham level without a hole, and its final-state part is the rest, which is negative where the hole is better screened. Satellites, multiplets and vibrations are left out.", "method": "Plane-wave PAW DFT in VASP 6.6.1, in r²SCAN, HSE06 and PBEsol, all on that one structure, with a cutoff of 450 eV, real-space projectors, Gaussian smearing of 0.05 eV, the Γ point, and the Coulomb kernel cut off across the vacuum. The PAW files are Si_GW, N_GW, H, W_sv_GW, C and O. Each energy is the difference of two self-consistent total energies, with and without the hole (ΔSCF). The hole is spherical and has no spin, and the rest of the core is frozen. The runs have no spin. The electron leaves the slab. Our own classical correction turns the thin slab, with a hole in every cell, into a thick solid with one hole. It treats the hole as a charge in a layered dielectric (after Komsa and Pasquarello, Phys. Rev. Lett. 110, 095505, 2013), whose permittivity is the slab's own answer to a field in r²SCAN. With a hole the bands' fillings are held, with few or no empty bands, so VASP's warnings of too few bands and of their order are expected. The energy is minimised until a step gains under 3 meV, or for at most 16 steps (twice, if those still gain over 30), in PBEsol from the ground state's orbitals, and then in each other functional from the last one's. That aims at the state which grows out of the ground state, though where the hole pulls an empty level down, electrons can drift into it. Charges are Bader's, from critic2, and count the hole's own. They're only a rough guide to a shift, since a hole makes its atom's basin swell, and the border between two atoms of one element moves easily. So a species' gain of Bader electrons overstates what the hole draws from the slab, most of all where its atom is bonded to the surface. A bond here is a distance within about 0.4 Å of the sum of two covalent radii.", "scale": "The calculation gives only differences, so each functional is made to match one measured line of each element, which no shift depends on: W 4f7/2 at 31.4 eV from the Fermi level in tungsten (as given by the X-Ray Data Booklet), with HSE06 made to match r²SCAN on a smaller cell of it; O 1s at 539.9 eV in H2O gas (as given by Ozaki et al., 2016); C 1s at 290.84 eV in CH4 gas (as given by Wang and Chong, 2025); Si 2p3/2 at 107.1 eV in SiH4 gas (our estimate from the 107.3 eV that Ozaki et al., 2016 give for Si 2p, which we take for the doublet's centre); N 1s at 405.52 eV in NH3 gas (as given by Jana and Herbert, 2023).", "known_errors": "Our lab check was on OH, water and small molecules on oxides, half of them on TiO₂. r²SCAN missed 14 measured shifts between two lines of one element in one sample by 0.30 eV on average, or 11% of their mean size (HSE06 by 0.31 eV and PBEsol by 0.29 eV), and by 1.1 at most, and had the right sign in 14 of the 14 of 0.2 eV or more. It missed 4 distances between lines of unlike elements by 0.34 eV on average, or 0.16% (HSE06 by 0.26 eV and PBEsol by 0.53 eV), and by 0.5 at most. That met our own marks. It had no case like this one, with such a species on this sort of substrate, so these values' errors may be larger. A transition metal's own line in a compound is less sure: r²SCAN missed 6 measured shifts of Ti, Cr, Fe and Co between gases by 0.45 eV on average, or 18% (HSE06 by 0.30 eV). The scale of W is set in a metallic crystal, and carries over to other materials less well. On such scales r²SCAN's binding energies of gases were off from measurements by -0.1 to +0.1 eV for Sn, -1.2 to -0.3 eV for Ti, -1.1 to -0.3 eV for Cr, +0.3 to +0.4 eV for Fe and +0.2 to +0.9 eV for Co (at most 0.3%), and no other element was tested. A distance between such a line and another element's has that error too, and shifts between like compounds should be surer. On the molecules by which we chose the PAW files, r²SCAN's shifts differed on average from those of all-electron PySCF, whose whole core relaxes, by 0.07 eV for W (1%; 4 molecules; 0.03 eV in the final-state part alone), 0.03 eV for O (2%; 8 molecules; 0.05 eV in the final-state part alone), 0.05 eV for C (1%; 10 molecules; 0.03 eV in the final-state part alone), 0.18 eV for Si (7%; 6 molecules; 0.11 eV in the final-state part alone) and 0.04 eV for N (1%; 8 molecules; 0.02 eV in the final-state part alone). In tests on a few insulators and semiconductors, a line moved by 0.03 eV on average and 0.16 at most with the holes twice as far apart, at the same coverage (21 holes, in PBEsol); by 0.03 eV on average and 0.10 at most with a thicker slab (9 holes, in PBEsol); by 0.01 eV on average and 0.08 at most with a finer k-mesh (15 holes, in PBEsol); by 0.03 eV on average and 0.13 at most with a cutoff of 600 eV and exact projectors (9 holes, in r²SCAN). Between our thin slabs of one compound, the distance of the substrate's own lines from each other varies by up to about 0.4 eV (0.7 in SrTiO₃). No shift of a surface species from a free molecule was checked against measurements, and such a one also has the error of the face's vacuum level. The lines are for this coverage, and include the field of the species in the other cells. In three PBEsol tests outside metals, a quarter of the coverage moved a line by 0.14 to 0.37 eV, or 14 to 27% of the species' change to the vacuum level. A line also depends on its structure: bonds 0.02 Å shorter moved one molecule's Hf 4f by 0.22 eV.", "substrate": {"about": "Its own lines are of a hole on one atom near the clean slab's middle, which is only 3 Å under its outermost atoms, moved by their initial-state shifts to the mean of that element's atoms there.", "binding_energy_eV": {"Si 2p3/2": {"r²SCAN": 106.81, "HSE06": 106.81, "PBEsol": 106.73}, "N 1s": {"r²SCAN": 402.64, "HSE06": 402.66, "PBEsol": 402.81}}, "standard_deviation_of_those_atoms'_levels_in_r²SCAN_eV": {"Si": 0.15, "N": 0.25}, "electronic_permittivity_in_the_slab's_middle_in_r²SCAN": 4.2, "change_of_the_vacuum_level_from_the_clean_face's_in_r²SCAN_eV": 1.14}, "lines": [{"line": "W 4f7/2", "atom": "W1", "which_is": "W in W(CO)6, bonded to 6 C", "atoms_like_it_with_itself": 1, "bond_lengths_ang": {"C": [2.05, 2.05, 2.05, 2.11, 2.12, 2.12]}, "height_over_the_clean_face's_outermost_heavy_atom_ang": 2.3, "binding_energy_eV": {"r²SCAN": 35.01, "HSE06": 34.73, "PBEsol": 35.07}, "in_r²SCAN": {"bader_charge_without_and_with_the_hole_e": [1.61, 1.29], "species'_gain_of_bader_electrons_with_the_hole": 0.37, "correction_for_the_hole's_images_already_included_eV": 2.17}}, {"line": "O 1s", "atom": "O2", "which_is": "O in W(CO)6, bonded to C, and to Si of the surface", "atoms_like_it_with_itself": 3, "bond_lengths_ang": {"C": [1.39], "surface Si": [1.63]}, "height_over_the_clean_face's_outermost_heavy_atom_ang": 0.8, "binding_energy_eV": {"r²SCAN": 537.09, "HSE06": 537.05, "PBEsol": 537.22}, "in_r²SCAN": {"bader_charge_without_and_with_the_hole_e": [-1.39, -0.82], "species'_gain_of_bader_electrons_with_the_hole": 0.29, "correction_for_the_hole's_images_already_included_eV": 2.09}}, {"line": "C 1s", "atom": "C3", "which_is": "C in W(CO)6, bonded to O and W, and to N of the surface", "atoms_like_it_with_itself": 3, "bond_lengths_ang": {"O": [1.39], "W": [2.11], "surface N": [1.4]}, "height_over_the_clean_face's_outermost_heavy_atom_ang": 0.9, "doubt": "Its energy was slow to settle, probably as electrons drifted into a level that the hole pulls down. So every functional's value may include some or all of that transfer, and a measured line may be split, or lie higher. ", "binding_energy_eV": {"r²SCAN": 290.81, "HSE06": 290.98, "PBEsol": 290.99}, "in_r²SCAN": {"bader_charge_without_and_with_the_hole_e": [0.75, -0.09], "species'_gain_of_bader_electrons_with_the_hole": 0.83, "correction_for_the_hole's_images_already_included_eV": 2.18}}, {"line": "O 1s", "atom": "O4", "which_is": "O in W(CO)6, bonded to C", "atoms_like_it_with_itself": 3, "bond_lengths_ang": {"C": [1.15]}, "height_over_the_clean_face's_outermost_heavy_atom_ang": 4.0, "binding_energy_eV": {"r²SCAN": 536.76, "HSE06": 536.72, "PBEsol": 536.85}, "in_r²SCAN": {"bader_charge_without_and_with_the_hole_e": [-1.15, -0.7], "species'_gain_of_bader_electrons_with_the_hole": 0.34, "correction_for_the_hole's_images_already_included_eV": 2.25}}, {"line": "C 1s", "atom": "C5", "which_is": "C in W(CO)6, bonded to O and W", "atoms_like_it_with_itself": 3, "bond_lengths_ang": {"O": [1.15], "W": [2.05]}, "height_over_the_clean_face's_outermost_heavy_atom_ang": 3.4, "binding_energy_eV": {"r²SCAN": 290.21, "HSE06": 290.53, "PBEsol": 290.3}, "in_r²SCAN": {"bader_charge_without_and_with_the_hole_e": [0.83, 0.25], "species'_gain_of_bader_electrons_with_the_hole": 0.36, "correction_for_the_hole's_images_already_included_eV": 2.2}}, {"line": "Si 2p3/2", "atom": "Si6", "which_is": "surface Si bonded to 3 N, and to O of the species", "atoms_like_it_with_itself": 3, "bond_lengths_ang": {"N": [1.72, 1.75, 1.76], "species O": [1.63]}, "height_over_the_clean_face's_outermost_heavy_atom_ang": -0.3, "binding_energy_eV": {"r²SCAN": 107.46, "HSE06": 107.48, "PBEsol": 107.34}, "shifts": [{"from": "the substrate's own line", "eV": {"r²SCAN": 0.65, "HSE06": 0.67, "PBEsol": 0.61}, "initial-state_part_in_r²SCAN_eV": 0.61, "final-state_part_in_r²SCAN_eV": 0.04}], "in_r²SCAN": {"bader_charge_without_and_with_the_hole_e": [3.11, 3.1], "correction_for_the_hole's_images_already_included_eV": 2.01}}, {"line": "N 1s", "atom": "N7", "which_is": "surface N bonded to 2 Si, and to C of the species", "atoms_like_it_with_itself": 3, "bond_lengths_ang": {"Si": [1.75, 1.81], "species C": [1.4]}, "height_over_the_clean_face's_outermost_heavy_atom_ang": -0.2, "binding_energy_eV": {"r²SCAN": 403.45, "HSE06": 403.46, "PBEsol": 403.61}, "shifts": [{"from": "the substrate's own line", "eV": {"r²SCAN": 0.81, "HSE06": 0.8, "PBEsol": 0.79}, "initial-state_part_in_r²SCAN_eV": 1.04, "final-state_part_in_r²SCAN_eV": -0.23}], "in_r²SCAN": {"bader_charge_without_and_with_the_hole_e": [-1.92, -1.55], "correction_for_the_hole's_images_already_included_eV": 2.05}}], "agreement_of_the_functionals": {"shifts_whose_sign_they_agree_on": 2, "shifts_whose_sign_they_disagree_on": 0, "their_mean_span": "0.04 eV, or 5% of the shifts' mean size"}, "clean_face's_top_atoms'_binding_energies_in_r²SCAN_eV": ["N bonded to 3 Si, 0.0 Å deep: 404.16", "Si bonded to 3 N, 0.5 Å deep: 107.24", "N bonded to 2 Si, 0.2 Å deep: 401.74", "Si bonded to 4 N, 1.6 Å deep: 106.64", "N bonded to 3 Si, 1.7 Å deep: 402.12", "N bonded to 3 Si, 1.7 Å deep: 402.98"], "structure": {"about": "In Å, with z along the outward normal. The atoms with lines are numbered, and the rest of the species and the slab's nearest atoms follow.", "cell_ang": [[13.158, 0.0, 0.0], [-6.579, 11.395, 0.0], [0.0, 0.0, 22.0]], "atoms": ["W1 0.00 0.00 0.00", "O2 -2.09 1.42 -1.49", "C3 -0.71 1.43 -1.39", "O4 -2.57 0.75 1.74", "C5 1.22 1.21 1.11", "Si6 -2.66 0.30 -2.53", "N7 -1.77 -1.21 -2.46", "C 0.43 -1.65 1.13", "O 0.65 -2.60 1.74", "O 1.92 1.89 1.71", "C -1.64 0.47 1.13", "C 1.59 -0.11 -1.39", "O 2.28 1.09 -1.49", "C -0.89 -1.33 -1.38", "O -0.19 -2.53 -1.49", "N -0.16 2.14 -2.47", "N 1.93 -0.94 -2.47", "Si 1.59 2.14 -2.53", "Si 1.06 -2.46 -2.53", "N -2.24 1.01 -4.03", "N -4.38 0.02 -2.30", "Si -1.48 -2.23 -3.94", "N 0.23 -2.45 -4.03", "N 2.00 1.42 -4.03", "Si 2.67 -0.18 -3.94", "Si -1.19 2.39 -3.94", "N 2.17 -3.81 -2.29", "N 2.21 3.77 -2.30", "Si -5.24 1.46 -2.73", "Si -2.67 0.18 -5.46", "N -1.95 -1.39 -5.41", "N -0.23 -5.30 -2.51", "N 4.70 2.44 -2.51", "N -4.47 2.84 -2.51", "N -2.19 -3.79 -3.89", "Si -5.23 -1.41 -2.75", "N -4.51 -2.34 -3.98", "N -2.18 3.78 -3.89", "N 4.37 -0.01 -3.89"]}, "run_times": ["the ground state of a slab in VASP, in PBEsol and then r²SCAN and then HSE06, with its answer to a field (136 atoms): 2,508 s on 16 vCPUs (AMD EPYC).", "a core hole of a slab in VASP, in PBEsol and then r²SCAN and then HSE06, 7 runs (136 atoms): 833 to 1,440 s each on 16 vCPUs (AMD EPYC, Intel Xeon)."]}